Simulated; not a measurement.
{"subject": "A step of wet etching: the Al–O bond of [Al(OH)₃–OSi(OH)₃]⁻, attacked in water by HF₂⁻, with 3 further water molecules", "context": "The cluster is a free molecule that stands for one site of a silicate of Al, with no lattice to hold it. A metal starts with at most four neighbours here, fewer than it has in many solids, and so may react far more easily than its film. Its levels include its uptake of water, which is taken to be fast, so they aren't like for like with a nonmetal's. It can take up only the case's own few waters, which it shares with any second metal, so it may still have too few. The etchant is met in buffered and dilute HF. Clusters and etchants are crossed systematically, so this needn't be a workable etch, and one step's rate isn't a film's etch rate.", "cluster_smiles": "O[Si](O)(O)[O:2][Al-:1]([OH])([OH])[OH]", "etchant_smiles": "[F-:3].F", "numbered_atoms": "1 is the centre, 2 leaves it, and 3 or an atom like it attacks. Protons on N, O, S and halogens are free to move, so the names are of the starting forms.", "total_charge": -2, "method": {"search": "A learned potential (OrbMol-v2), with a correction for the solvent that we fitted to DFT, searched at random for the complexes, intermediates and saddles, with protons passing directly or by way of the other molecules. It kept only paths on which the named etchant breaks the named bond, though a water may bind the centre too, and which leave the cluster's other bonds whole. So an attack by another of the molecules, on another bond or on a capping group may be faster. It also left out structures with a further bridge to a metal, which can be much lower. Most of that search ran on a quicker network that we taught to copy the potential, which then refined the lowest. A second search tried more of the waters on each metal, and other ways of sharing them and their protons, at the minima and saddles of the likelier paths, and a third did so again at those that then seemed to decide the barrier. DFT converged those that seemed clearly lower, and ωB97M-V chose among them. B3LYP-D4 binds each of a metal's ligands about 10 kJ/mol more weakly than ωB97M-V. That, and its liking for H₃O⁺, were then allowed for in choosing those forms, the paths and the side wells. All structures are closed shells, so no path by way of radicals, or of the solid's own electrons and holes, was searched.", "structures_and_vibrations": "B3LYP-D4 in PySCF, in a C-PCM continuum of water with SMD's radii (but at least 2 Å for metals), then converged the lowest candidates, followed each saddle downhill to both its ends by relaxations in short steps, and gave the vibrations, by differences of its forces. Its basis is def2-SVP on H to F, and def2-TZVP on heavier atoms without the main groups' f functions, with diffuse functions on N, chalcogens and halogens. Every structure, vibration and energy here is from DFT or beyond. ", "energies": "Final energies are single points by PySCF, in the def2-TZVPD basis with density fitting, in SMD's continuum of water at 25 °C, with SMD18's radii for Br and I and at least 2 Å for each metal. Elements past Kr have def2's scalar-relativistic core potentials, and there is no other relativity, no spin–orbit coupling and no counterpoise correction. The second continuum is C-PCM, with 1.2 times the van der Waals radii (1.32 Å for H, and at least 2.4 Å for metals) and no surface tensions. The values in a vacuum are on the same structures. There most ions with two or more negative charges don't bind their last electrons, which only the basis holds in. CCSD(T) is a composite estimate of its basis limit in a vacuum, with ωB97M-V's solvation energy added: Hartree–Fock in quadruple zeta, MP2's correlation extrapolated from triple and quadruple zeta (both by PySCF), and Psi4's DLPNO-CCSD(T) less its local MP2 in triple zeta, with its normal cut-offs, but for a tight one on pairs and looser ones on triples. The bases are jun-cc-pV(n+d)Z for H, B to F and Al to Cl, cc-pwCVnZ for the d block, and aug-cc-pwCVnZ less its highest diffuse shell for the heavier p block, with core potentials from Cu on. The d block's outer cores and the heavier p block's d shells are correlated, and other cores are frozen. On 14 small reactions of ours, the local approximation was 0.014 eV (0.6% of their mean size) from canonical CCSD(T) on average, and at most 0.04 eV (3%), and bound every complex a little too weakly.", "charges_and_bond_orders": "Charges, Wiberg's bond orders (both in intrinsic atomic orbitals) and frontier levels are ωB97M-V's in SMD. Atoms are numbered by their lines in that point's own structure, and angles are in degrees.", "free_energies": "A free energy adds to each method's energy the zero-point and thermal terms of a rigid rotor and harmonic oscillator, with Grimme's free-rotor entropy for soft modes, at 1 mol/L. Each state is the lowest arrangement that was found for it, with no symmetry number or entropy of conformers, so values are for one bond. Changes of conformer and of hydrogen bonds, the moves of protons away from an intermediate's centre or within the reactants' and products' complexes, and a metal's uptake of water are all taken to be fast.", "barriers_and_rates": "The barrier is the largest rise in free energy along the path, from the separate reactants, their complex, or any intermediate that is reached before that rise's top. B3LYP-D4, with estimated thermal terms, judges which minima off the path are so reached. But where such a minimum seemed deep enough to raise the barrier, and its way in lay within about 30 kJ/mol of that top, ωB97M-V at 25 °C settles it for all methods. Every method's barrier is along the path that is lowest by ωB97M-V, which needn't be its own lowest. Rates are Eyring's, with no tunnelling or recrossing. The continuum is that of pure water at 25 °C at every temperature, which is a rough stand-in for a hot or concentrated bath, and its own entropy is counted in the energy. Bringing molecules together costs a gas's entropy here, so a barrier from the separate reactants probably grows too fast with temperature, by roughly 15 kJ/mol in 100 K, and these rates give no reliable activation energy."}, "known_errors": "These calculations missed their check against measurements, in every method. On 31 measured rates of molecules in water, ωB97M-V's barriers are 13 kJ/mol (17%) off on average, which is over a hundredfold in rate. It orders 49 of 53 clearly different pairs of molecules' rates rightly, but its differences are about as far off as the measured ones are large. Against 19 etch rates of Si, Ge and their compounds, each taken as one site's barrier, it's 27 kJ/mol (30%) off, and orders only 16 of 21 clear pairs rightly, so it doesn't predict selectivities. Its 22 activation energies are 30 kJ/mol (51%) too low on average. No molecule tested an oxidation, fluoride's attack on Si, or any bond of Si or Ge but Si–O, and nothing tested HfO₂, ZrO₂, a low-k film or any III–V compound but AlN. For metals, ωB97M-V's barriers are 15 kJ/mol (29%) too low on average for eight exchanges on dissolved Al and Ga. Against nine etch rates of metals' oxides they are 44 (54%) too low, and order only 8 of 14 clear pairs rightly. In our own tests, three new searches in place of the one, with an earlier and less thorough way of following them up, moved 102 barriers by 4 kJ/mol (6%) on average, 13 of them by over 10, and by at most 26. Converging and vibrating the structures again in a triple-zeta basis on every atom moved 21 smaller cases' barriers by 1.2 kJ/mol (1.4%) on average, and by at most 4. The forces leave out the grid's response. Adding it, on a finer grid, moved 34 structures' free energies by 0.3 kJ/mol on average (0.4% of a typical barrier), and by at most 3.", "separate_reactants": {"about": "The zero of every level is the cluster alone at 1 mol/L, and the etchant together with its waters at 1 mol/L, each in the continuum. Its metal has taken up no more water there, so the other levels include any that it then binds. The etchant's waters are arranged as in a further search, for forms with fewer hydrogen bonds, whose softer vibrations lower the free energy. ", "cluster": {"centre": "Al2", "centre's_charge": 1.51, "centre's_neighbours": [{"atoms": "Al2–O5", "group": "O(Si), which leaves", "length_ang": 1.773, "bond_order": 0.53, "charge": -1.09, "hydrogen_bonds_accepted": 0}, {"atoms": "Al2–O1", "group": "OH", "length_ang": 1.759, "bond_order": 0.62, "charge": -1.0, "hydrogen_bonds_accepted": 0, "angle_from_the_leaving_atom": 112}, {"atoms": "Al2–O3", "group": "OH", "length_ang": 1.759, "bond_order": 0.62, "charge": -1.0, "hydrogen_bonds_accepted": 0, "angle_from_the_leaving_atom": 113}, {"atoms": "Al2–O4", "group": "OH", "length_ang": 1.779, "bond_order": 0.57, "charge": -0.96, "hydrogen_bonds_accepted": 1, "angle_from_the_leaving_atom": 101}], "highest_filled_eV": -10.406, "lowest_empty_eV": 0.567}, "etchant_with_its_waters": {"molecules": "HF₂⁻ + 3 H₂O", "highest_filled_eV": -11.33, "imaginary_modes_counted_as_real_per_cm": ["52i"]}}, "mechanism": "binding first: the metal takes a new group, beside its waters or in place of one, and the bond breaks afterwards", "lowest_path_found": [{"point": "the reactants' complex", "molecules": "AlSiH₇O₇ + 2 F⁻ + 3 H₂O", "free_energy_at_25_C_kJ_per_mol": {"ωB97M-V": 15.2, "PBE0-D3(BJ)": 6.8, "r²SCAN-D4": -3.3, "LC-ωPBE-D3(BJ)": 17.4, "ωB97M-V in C-PCM": 10.1}, "energy_without_thermal_terms_by_ωB97M-V_kJ_per_mol": -82.7, "centre": "Al6", "centre's_charge": 1.54, "centre's_neighbours": [{"atoms": "Al6–O5", "group": "O(Si), which leaves", "length_ang": 1.743, "bond_order": 0.58, "charge": -1.07, "hydrogen_bonds_accepted": 0}, {"atoms": "Al6–O7", "group": "OH₂", "length_ang": 1.833, "bond_order": 0.44, "charge": -0.8, "hydrogen_bonds_accepted": 0, "angle_from_the_leaving_atom": 107}, {"atoms": "Al6–O8", "group": "OH", "length_ang": 1.751, "bond_order": 0.62, "charge": -0.95, "hydrogen_bonds_accepted": 1, "angle_from_the_leaving_atom": 108}, {"atoms": "Al6–O9", "group": "OH", "length_ang": 1.753, "bond_order": 0.61, "charge": -0.95, "hydrogen_bonds_accepted": 1, "angle_from_the_leaving_atom": 109}]}, {"point": "saddle 1", "what": "Between the two ends of its descents, Al6–F10 forms and H18 moves from F10 to F11.", "unstable_mode_per_cm": "121i", "that_mode_mostly_changes": ["Al6–F10"], "free_energy_at_25_C_kJ_per_mol": {"ωB97M-V": 37.9, "PBE0-D3(BJ)": 37.3, "r²SCAN-D4": 23.5, "LC-ωPBE-D3(BJ)": 45.2, "ωB97M-V in C-PCM": 31.3}, "energy_without_thermal_terms_by_ωB97M-V_kJ_per_mol": -50.1, "centre": "Al6", "centre's_charge": 1.45, "centre's_neighbours": [{"atoms": "Al6–O5", "group": "O(Si), which leaves", "length_ang": 1.771, "bond_order": 0.54, "charge": -1.07, "hydrogen_bonds_accepted": 0}, {"atoms": "Al6–O7", "group": "OH", "length_ang": 1.794, "bond_order": 0.56, "charge": -0.95, "hydrogen_bonds_accepted": 1, "angle_from_the_leaving_atom": 118}, {"atoms": "Al6–O8", "group": "OH", "length_ang": 1.786, "bond_order": 0.56, "charge": -0.94, "hydrogen_bonds_accepted": 1, "angle_from_the_leaving_atom": 117}, {"atoms": "Al6–O9", "group": "OH", "length_ang": 1.824, "bond_order": 0.5, "charge": -0.96, "hydrogen_bonds_accepted": 1, "angle_from_the_leaving_atom": 97}, {"atoms": "Al6–F10", "group": "F", "length_ang": 2.253, "bond_order": 0.22, "charge": -0.59, "hydrogen_bonds_accepted": 1, "angle_from_the_leaving_atom": 84}], "other_changing_bonds": [{"atoms": "F10–H18", "length_ang": 1.185, "bond_order": 0.37}, {"atoms": "F11–H18", "length_ang": 1.104, "bond_order": 0.45}]}, {"point": "intermediate 1", "what": "an intermediate with the bond whole, and a new group other than water on the metal", "molecules": "AlSiH₅O₆F⁻ + F⁻ + 4 H₂O", "free_energy_at_25_C_kJ_per_mol": {"ωB97M-V": -16.9, "PBE0-D3(BJ)": -20.8, "r²SCAN-D4": -32.3, "LC-ωPBE-D3(BJ)": -9.4, "ωB97M-V in C-PCM": -23.7}, "energy_without_thermal_terms_by_ωB97M-V_kJ_per_mol": -118.0, "centre": "Al6", "centre's_charge": 1.56, "centre's_neighbours": [{"atoms": "Al6–O5", "group": "O(Si), which leaves", "length_ang": 1.74, "bond_order": 0.58, "charge": -1.07, "hydrogen_bonds_accepted": 0}, {"atoms": "Al6–O8", "group": "OH", "length_ang": 1.77, "bond_order": 0.56, "charge": -0.93, "hydrogen_bonds_accepted": 2, "angle_from_the_leaving_atom": 112}, {"atoms": "Al6–O9", "group": "OH", "length_ang": 1.763, "bond_order": 0.58, "charge": -0.95, "hydrogen_bonds_accepted": 1, "angle_from_the_leaving_atom": 107}, {"atoms": "Al6–F10", "group": "F", "length_ang": 1.717, "bond_order": 0.55, "charge": -0.67, "hydrogen_bonds_accepted": 0, "angle_from_the_leaving_atom": 108}]}, {"point": "saddle 2", "what": "Between the two ends of its descents, Al6–F10 forms.", "unstable_mode_per_cm": "113i", "that_mode_mostly_changes": ["Al6–F10"], "free_energy_at_25_C_kJ_per_mol": {"ωB97M-V": -6.6, "PBE0-D3(BJ)": -2.5, "r²SCAN-D4": -16.1, "LC-ωPBE-D3(BJ)": 1.6, "ωB97M-V in C-PCM": -3.1}, "energy_without_thermal_terms_by_ωB97M-V_kJ_per_mol": -96.0, "centre": "Al6", "centre's_charge": 1.48, "centre's_neighbours": [{"atoms": "Al6–O5", "group": "O(Si), which leaves", "length_ang": 1.77, "bond_order": 0.55, "charge": -1.08, "hydrogen_bonds_accepted": 0}, {"atoms": "Al6–O8", "group": "OH", "length_ang": 1.787, "bond_order": 0.55, "charge": -0.95, "hydrogen_bonds_accepted": 1, "angle_from_the_leaving_atom": 114}, {"atoms": "Al6–O9", "group": "OH", "length_ang": 1.768, "bond_order": 0.62, "charge": -0.99, "hydrogen_bonds_accepted": 0, "angle_from_the_leaving_atom": 119}, {"atoms": "Al6–F10", "group": "F", "length_ang": 2.398, "bond_order": 0.17, "charge": -0.63, "hydrogen_bonds_accepted": 3, "angle_from_the_leaving_atom": 83}, {"atoms": "Al6–F11", "group": "F", "length_ang": 1.754, "bond_order": 0.49, "charge": -0.7, "hydrogen_bonds_accepted": 0, "angle_from_the_leaving_atom": 100}]}, {"point": "intermediate 2", "what": "an intermediate with the bond whole, and a new group other than water on the metal", "molecules": "AlSiH₅O₆F₂²⁻ + 4 H₂O", "free_energy_at_25_C_kJ_per_mol": {"ωB97M-V": -15.3, "PBE0-D3(BJ)": -8.1, "r²SCAN-D4": -26.5, "LC-ωPBE-D3(BJ)": -2.3, "ωB97M-V in C-PCM": -14.0}, "energy_without_thermal_terms_by_ωB97M-V_kJ_per_mol": -118.8, "centre": "Al6", "centre's_charge": 1.46, "centre's_neighbours": [{"atoms": "Al6–O5", "group": "O(Si), which leaves", "length_ang": 1.795, "bond_order": 0.51, "charge": -1.07, "hydrogen_bonds_accepted": 0}, {"atoms": "Al6–O8", "group": "OH", "length_ang": 1.795, "bond_order": 0.59, "charge": -1.0, "hydrogen_bonds_accepted": 0, "angle_from_the_leaving_atom": 119}, {"atoms": "Al6–O9", "group": "OH", "length_ang": 1.813, "bond_order": 0.53, "charge": -0.95, "hydrogen_bonds_accepted": 1, "angle_from_the_leaving_atom": 117}, {"atoms": "Al6–F10", "group": "F", "length_ang": 1.849, "bond_order": 0.4, "charge": -0.68, "hydrogen_bonds_accepted": 1, "angle_from_the_leaving_atom": 91}, {"atoms": "Al6–F11", "group": "F", "length_ang": 1.887, "bond_order": 0.36, "charge": -0.64, "hydrogen_bonds_accepted": 2, "angle_from_the_leaving_atom": 91}]}, {"point": "saddle 3", "what": "Between the two ends of its descents, Al6–O5 breaks.", "unstable_mode_per_cm": "101i", "that_mode_mostly_changes": ["O5–Al6"], "free_energy_at_25_C_kJ_per_mol": {"ωB97M-V": 27.4, "PBE0-D3(BJ)": 26.6, "r²SCAN-D4": 16.0, "LC-ωPBE-D3(BJ)": 36.0, "ωB97M-V in C-PCM": 20.0}, "energy_without_thermal_terms_by_ωB97M-V_kJ_per_mol": -64.4, "centre": "Al6", "centre's_charge": 1.55, "centre's_neighbours": [{"atoms": "Al6–O5", "group": "O(Si), which leaves", "length_ang": 2.791, "bond_order": 0.12, "charge": -1.04, "hydrogen_bonds_accepted": 2}, {"atoms": "Al6–O8", "group": "OH", "length_ang": 1.775, "bond_order": 0.55, "charge": -0.92, "hydrogen_bonds_accepted": 2, "angle_from_the_leaving_atom": 78}, {"atoms": "Al6–O9", "group": "OH", "length_ang": 1.775, "bond_order": 0.55, "charge": -0.91, "hydrogen_bonds_accepted": 2, "angle_from_the_leaving_atom": 78}, {"atoms": "Al6–F10", "group": "F", "length_ang": 1.736, "bond_order": 0.52, "charge": -0.68, "hydrogen_bonds_accepted": 0, "angle_from_the_leaving_atom": 178}, {"atoms": "Al6–F11", "group": "F", "length_ang": 1.71, "bond_order": 0.54, "charge": -0.67, "hydrogen_bonds_accepted": 0, "angle_from_the_leaving_atom": 76}]}, {"point": "the products' complex", "molecules": "AlH₃O₃F₂²⁻ + SiH₄O₄ + 3 H₂O", "free_energy_at_25_C_kJ_per_mol": {"ωB97M-V": -5.8, "PBE0-D3(BJ)": -4.5, "r²SCAN-D4": -20.1, "LC-ωPBE-D3(BJ)": 2.4, "ωB97M-V in C-PCM": -7.6}, "energy_without_thermal_terms_by_ωB97M-V_kJ_per_mol": -93.4, "centre": "Al6", "centre's_charge": 1.48, "centre's_neighbours": [{"atoms": "Al6–O5", "group": "OH(Si), which leaves", "length_ang": 3.635, "bond_order": 0, "charge": -0.94, "hydrogen_bonds_accepted": 1}, {"atoms": "Al6–O7", "group": "OH", "length_ang": 1.822, "bond_order": 0.51, "charge": -0.93, "hydrogen_bonds_accepted": 1}, {"atoms": "Al6–O8", "group": "OH", "length_ang": 1.82, "bond_order": 0.52, "charge": -0.93, "hydrogen_bonds_accepted": 1}, {"atoms": "Al6–O9", "group": "OH", "length_ang": 1.806, "bond_order": 0.55, "charge": -0.94, "hydrogen_bonds_accepted": 1}, {"atoms": "Al6–F10", "group": "F", "length_ang": 1.832, "bond_order": 0.4, "charge": -0.68, "hydrogen_bonds_accepted": 1}, {"atoms": "Al6–F11", "group": "F", "length_ang": 1.85, "bond_order": 0.4, "charge": -0.66, "hydrogen_bonds_accepted": 1}], "imaginary_modes_counted_as_real_per_cm": ["41i"]}], "barrier": {"at_25_C_kJ_per_mol": {"ωB97M-V": 44.3, "PBE0-D3(BJ)": 47.4, "r²SCAN-D4": 48.3, "LC-ωPBE-D3(BJ)": 45.4, "ωB97M-V in C-PCM": 43.8}, "range_over_the_methods_kJ_per_mol": 4.5, "that_range_as_percent_of_ωB97M-V's_barrier": 10, "by_ωB97M-V_it_runs": "from intermediate 1 to saddle 3", "its_parts_by_ωB97M-V_kJ_per_mol": {"energy_in_a_vacuum": 80.0, "the_continuum": -26.4, "zero_point_energy": -7.5, "thermal_enthalpy": 1.1, "minus_T_times_entropy": -2.9}, "the_same_rise_by_the_structures'_B3LYP-D4_kJ_per_mol": 48.0}, "rates": [{"celsius": 25, "barrier_by_ωB97M-V_kJ_per_mol": 44.3, "log10_of_the_rate_per_second_with_1_mol_per_L_of_etchant": {"ωB97M-V": 5.0, "PBE0-D3(BJ)": 4.5, "r²SCAN-D4": 4.3, "LC-ωPBE-D3(BJ)": 4.8, "ωB97M-V in C-PCM": 5.1}}, {"celsius": 80, "barrier_by_ωB97M-V_kJ_per_mol": 52.1, "log10_of_the_rate_per_second_with_1_mol_per_L_of_etchant": {"ωB97M-V": 5.2, "PBE0-D3(BJ)": 5.2, "r²SCAN-D4": 5.7, "LC-ωPBE-D3(BJ)": 4.1, "ωB97M-V in C-PCM": 6.1}}], "another_path": {"mechanism": "binding first: the metal takes a new group, beside its waters or in place of one, and the bond breaks afterwards", "points": ["the reactants' complex", "saddle 1", "intermediate 1", "saddle 2", "intermediate 2", {"point": "saddle 4", "what": "Between the two ends of its descents, H20 moves from O14 to O5, H24 moves from O3 to O13 and H26 moves from O13 to O14.", "unstable_mode_per_cm": "911i", "that_mode_mostly_changes": ["O13–H26", "O14–H26"], "free_energy_at_25_C_kJ_per_mol": {"ωB97M-V": 35.1, "PBE0-D3(BJ)": 26.1, "r²SCAN-D4": 6.7, "LC-ωPBE-D3(BJ)": 39.1, "ωB97M-V in C-PCM": 18.5}, "energy_without_thermal_terms_by_ωB97M-V_kJ_per_mol": -47.8, "centre": "Al6", "centre's_charge": 1.51, "centre's_neighbours": [{"atoms": "Al6–O5", "group": "OH(Si), which leaves", "length_ang": 2.024, "bond_order": 0.31, "charge": -0.92, "hydrogen_bonds_accepted": 0}, {"atoms": "Al6–O8", "group": "OH", "length_ang": 1.81, "bond_order": 0.5, "charge": -0.91, "hydrogen_bonds_accepted": 2, "angle_from_the_leaving_atom": 86}, {"atoms": "Al6–O9", "group": "OH", "length_ang": 1.799, "bond_order": 0.55, "charge": -0.93, "hydrogen_bonds_accepted": 1, "angle_from_the_leaving_atom": 87}, {"atoms": "Al6–F10", "group": "F", "length_ang": 1.743, "bond_order": 0.51, "charge": -0.68, "hydrogen_bonds_accepted": 0, "angle_from_the_leaving_atom": 86}, {"atoms": "Al6–F11", "group": "F", "length_ang": 1.794, "bond_order": 0.47, "charge": -0.71, "hydrogen_bonds_accepted": 0, "angle_from_the_leaving_atom": 179}], "other_changing_bonds": [{"atoms": "O5–H20", "length_ang": 1.094, "bond_order": 0.54}, {"atoms": "O13–H26", "length_ang": 1.248, "bond_order": 0.4}, {"atoms": "O14–H20", "length_ang": 1.375, "bond_order": 0.29}, {"atoms": "O14–H26", "length_ang": 1.179, "bond_order": 0.46}]}, {"point": "intermediate 3", "what": "an intermediate with the bond whole, and a new group other than water on the metal", "molecules": "AlSiH₅O₆F₂²⁻ + 4 H₂O", "free_energy_at_25_C_kJ_per_mol": {"ωB97M-V": 25.0, "PBE0-D3(BJ)": 24.0, "r²SCAN-D4": 10.3, "LC-ωPBE-D3(BJ)": 33.8, "ωB97M-V in C-PCM": 16.3}, "energy_without_thermal_terms_by_ωB97M-V_kJ_per_mol": -74.1, "centre": "Al6", "centre's_charge": 1.52, "centre's_neighbours": [{"atoms": "Al6–O5", "group": "OH(Si), which leaves", "length_ang": 2.045, "bond_order": 0.29, "charge": -0.88, "hydrogen_bonds_accepted": 0}, {"atoms": "Al6–O8", "group": "OH", "length_ang": 1.806, "bond_order": 0.52, "charge": -0.91, "hydrogen_bonds_accepted": 2, "angle_from_the_leaving_atom": 87}, {"atoms": "Al6–O9", "group": "OH", "length_ang": 1.795, "bond_order": 0.54, "charge": -0.94, "hydrogen_bonds_accepted": 1, "angle_from_the_leaving_atom": 85}, {"atoms": "Al6–F10", "group": "F", "length_ang": 1.741, "bond_order": 0.51, "charge": -0.68, "hydrogen_bonds_accepted": 0, "angle_from_the_leaving_atom": 86}, {"atoms": "Al6–F11", "group": "F", "length_ang": 1.79, "bond_order": 0.47, "charge": -0.71, "hydrogen_bonds_accepted": 0, "angle_from_the_leaving_atom": 179}]}, {"point": "saddle 5", "what": "Between the two ends of its descents, Al6–O5 breaks.", "unstable_mode_per_cm": "76i", "that_mode_mostly_changes": ["O5–Al6"], "free_energy_at_25_C_kJ_per_mol": {"ωB97M-V": 20.4, "PBE0-D3(BJ)": 19.8, "r²SCAN-D4": 8.6, "LC-ωPBE-D3(BJ)": 29.6, "ωB97M-V in C-PCM": 11.0}, "energy_without_thermal_terms_by_ωB97M-V_kJ_per_mol": -68.2, "note": "By ωB97M-V, with the thermal terms, it lies under a neighbouring minimum, and so is no barrier from that side.", "centre": "Al6", "centre's_charge": 1.55, "centre's_neighbours": [{"atoms": "Al6–O5", "group": "OH(Si), which leaves", "length_ang": 2.572, "bond_order": 0.14, "charge": -0.89, "hydrogen_bonds_accepted": 0}, {"atoms": "Al6–O8", "group": "OH", "length_ang": 1.778, "bond_order": 0.54, "charge": -0.92, "hydrogen_bonds_accepted": 2, "angle_from_the_leaving_atom": 79}, {"atoms": "Al6–O9", "group": "OH", "length_ang": 1.768, "bond_order": 0.57, "charge": -0.94, "hydrogen_bonds_accepted": 1, "angle_from_the_leaving_atom": 79}, {"atoms": "Al6–F10", "group": "F", "length_ang": 1.718, "bond_order": 0.53, "charge": -0.67, "hydrogen_bonds_accepted": 0, "angle_from_the_leaving_atom": 78}, {"atoms": "Al6–F11", "group": "F", "length_ang": 1.744, "bond_order": 0.51, "charge": -0.69, "hydrogen_bonds_accepted": 0, "angle_from_the_leaving_atom": 179}]}, "the products' complex"], "barrier_at_25_C_kJ_per_mol": {"ωB97M-V": 52.0, "PBE0-D3(BJ)": 47.0, "r²SCAN-D4": 42.6, "LC-ωPBE-D3(BJ)": 48.6, "ωB97M-V in C-PCM": 42.2}}, "net_reaction": {"about": "That bond's reaction with the neutral reagent, between separate molecules in the continuum with no explicit water, each at 1 mol/L but for water, which is pure. Against eight measured equilibria, ωB97M-V's net reactions are 28 kJ/mol (109%) too favourable for the four in which HF replaces a borate's OH, and 6 (47%) off on average for the rest. Against the NBS tables (Wagman et al., J. Phys. Chem. Ref. Data 11, Suppl. 2, 1982), ωB97M-V in SMD hydrates a lone HF 14 kJ/mol (43%) too weakly, and a water 4 kJ/mol (16%) too strongly, which by itself makes the side with HF too high.", "smiles": "F + [OH][Al-]([OH])([OH])[O][Si](O)(O)O >> O[Si](O)(O)O + [OH][Al-]([OH])([OH])[F]", "free_energy_at_25_C_kJ_per_mol": {"ωB97M-V": -41.4, "PBE0-D3(BJ)": -39.5, "r²SCAN-D4": -41.3, "LC-ωPBE-D3(BJ)": -41.2, "CCSD(T)": -41.3, "ωB97M-V in C-PCM": -36.6}, "energy_without_thermal_terms_by_ωB97M-V_kJ_per_mol": -28.7}, "other_saddles_or_held_points": {"about": "These are the structures' own B3LYP-D4 energies, with no thermal terms, above the reactants' complex. None is on the paths above.", "list": [{"between": ["the products' complex", "an intermediate with the bond whole, and a new group other than water on the metal"], "is_a_saddle": true, "energy_kJ_per_mol": 21.6, "changing_bonds_ang": ["O–Al 2.61"]}, {"between": ["intermediate 1", "an intermediate with the bond whole, and a new group other than water on the metal"], "is_a_saddle": true, "energy_kJ_per_mol": 38.3, "changing_bonds_ang": ["O–H 1.35", "O–H 1.11"]}, {"between": ["the products' complex", "intermediate 1"], "is_a_saddle": true, "energy_kJ_per_mol": 49.1, "changing_bonds_ang": ["O–Al 2.05", "O–H 1.25", "F–H 1.41", "O–H 1.18", "O–H 1.04"]}]}, "starts_in_the_search": 10188, "doubts": ["With a charge of -2, the continuum's errors are likely to be much larger than usual."], "series": ["[M(OH)₃–OSi(OH)₃]⁻, in which what changes is the element M", "[Al(OH)₃–OSi(OH)₃]⁻ with each etchant"], "structures_ang": {"the separate cluster": ["O 1.105 -1.327 -2.375", "Al 0.993 -0.065 -1.155", "O 2.656 0.481 -0.985", "O -0.158 1.234 -1.548", "O 0.311 -0.672 0.365", "Si -0.845 -0.169 1.360", "O -0.302 0.356 2.824", "O -1.900 -1.383 1.733", "O -1.627 1.117 0.699", "H 0.286 -1.773 -2.626", "H 2.823 1.187 -0.347", "H 0.060 1.892 -2.220", "H 0.039 -0.305 3.444", "H -2.213 -1.940 1.004", "H -1.228 1.368 -0.175"], "the reactants' complex": ["O -0.488 1.199 -3.356", "Si -0.570 0.852 -1.744", "O 0.225 2.026 -0.908", "O -2.178 0.930 -1.445", "O 0.043 -0.595 -1.399", "Al 0.371 -1.655 -0.055", "O 0.673 -0.579 1.398", "O 1.858 -2.512 -0.406", "O -1.062 -2.611 0.270", "F 2.121 1.306 0.654", "F -1.267 0.416 2.523", "O -2.893 -0.568 0.691", "O 3.673 -0.390 -0.728", "O -1.216 2.847 1.424", "H 0.385 1.407 -3.719", "H 1.007 1.759 -0.336", "H -2.494 0.399 -0.662", "H -0.147 -0.175 1.896", "H 2.182 -3.155 0.239", "H -1.035 -3.276 0.972", "H 1.303 0.201 1.181", "H -2.375 -0.150 1.427", "H -2.380 -1.394 0.518", "H 3.117 -1.198 -0.650", "H 3.153 0.288 -0.234", "H -1.246 1.965 1.869", "H -0.759 2.662 0.579"], "saddle 1": ["O 0.827 1.434 -2.312", "Si 0.322 -0.140 -2.362", "O -1.222 -0.141 -2.919", "O 1.252 -0.864 -3.520", "O 0.471 -0.847 -0.938", "Al 0.225 -0.685 0.808", "O 0.034 0.963 1.490", "O 0.857 -1.991 1.849", "O -1.535 -1.165 0.830", "F 2.395 -0.081 0.837", "F 2.948 1.530 -0.692", "O -1.025 2.606 -0.376", "O -0.503 -2.171 4.162", "O -2.838 0.477 -0.830", "H 1.639 1.574 -1.768", "H -1.905 0.055 -2.223", "H 1.131 -1.816 -3.653", "H 2.689 0.751 0.045", "H 1.807 -1.920 2.017", "H -1.931 -1.214 1.711", "H 0.879 1.374 1.720", "H -0.638 2.048 0.354", "H -0.444 2.404 -1.136", "H 0.015 -2.097 3.313", "H -0.662 -1.254 4.429", "H -2.419 -0.152 -0.171", "H -2.368 1.324 -0.662"], "intermediate 1": ["O -2.421 -1.041 -0.525", "Si -1.811 0.218 -1.379", "O -1.752 1.585 -0.462", "O -2.962 0.440 -2.539", "O -0.364 -0.104 -1.993", "Al 1.316 -0.522 -1.815", "O -0.526 -1.871 1.174", "O 1.572 -1.793 -0.610", "O 2.152 0.950 -1.323", "F 1.896 -1.085 -3.330", "F 0.255 0.271 2.526", "O 2.632 -0.766 1.783", "O -2.277 1.119 2.360", "O 0.622 2.087 0.630", "H -1.784 -1.405 0.153", "H -0.851 1.835 -0.099", "H -2.874 1.218 -3.109", "H 0.222 -1.941 0.532", "H 1.869 -2.663 -0.910", "H 1.245 1.693 -0.032", "H -0.279 -1.085 1.727", "H 2.351 -1.159 0.927", "H 1.800 -0.364 2.127", "H -2.306 1.302 1.401", "H -1.351 0.800 2.495", "H 0.546 1.415 1.355", "H 3.080 0.868 -1.062"], "saddle 2": ["O 0.273 1.379 -2.933", "Si 0.409 1.444 -1.294", "O 1.226 2.846 -1.041", "O -1.096 1.538 -0.616", "O 1.166 0.162 -0.682", "Al 0.755 -1.501 -0.237", "O -0.778 -1.074 -3.556", "O -0.684 -2.134 -1.086", "O 1.205 -2.083 1.371", "F -0.965 -0.441 1.054", "F 1.971 -2.380 -1.147", "O 0.435 1.004 2.738", "O -2.457 -2.352 2.058", "O 1.401 3.306 1.635", "H -0.094 0.520 -3.262", "H -0.748 -1.517 -2.659", "H -1.216 0.819 0.059", "H 1.200 0.450 2.955", "H -1.512 -1.855 -0.670", "H 1.030 2.480 2.043", "H -0.204 -1.611 -4.121", "H 1.318 3.089 -0.085", "H -0.097 0.455 2.101", "H -2.076 -3.165 1.694", "H 0.812 4.017 1.930", "H -1.894 -1.627 1.681", "H 0.620 -1.770 2.073"], "intermediate 2": ["O -0.332 1.654 -1.128", "Si 1.108 1.116 -0.514", "O 2.098 0.872 -1.801", "O 1.757 2.316 0.435", "O 0.959 -0.171 0.405", "Al -0.184 -1.425 0.988", "O -2.140 1.640 0.891", "O 0.473 -2.990 1.573", "O -1.955 -1.046 0.899", "F -0.153 -0.719 2.696", "F -0.271 -2.180 -0.740", "O -1.516 -0.542 -2.532", "O 1.817 -1.792 -2.356", "O -0.004 1.930 2.769", "H -1.051 1.745 -0.444", "H -1.521 1.886 1.613", "H 1.791 3.214 0.071", "H -1.174 0.299 -2.167", "H 0.651 -2.976 2.523", "H 0.674 2.166 2.108", "H -2.145 0.640 0.920", "H 2.074 -0.066 -2.123", "H -1.128 -1.210 -1.926", "H 1.490 -1.990 -3.246", "H -0.009 0.939 2.773", "H 1.054 -1.982 -1.755", "H -2.361 -1.329 0.069"], "saddle 3": ["O -0.808 -0.495 2.490", "Si -1.391 -0.759 0.962", "O -3.027 -0.615 1.193", "O -1.132 -2.331 0.497", "O -0.716 0.234 -0.083", "Al 2.011 -0.361 -0.045", "O 1.205 2.797 1.981", "O 1.710 0.090 1.646", "O 1.309 -1.890 -0.609", "F 3.715 -0.696 -0.053", "F 1.895 0.931 -1.158", "O -0.924 2.816 0.180", "O 0.187 -1.805 -3.141", "O -1.559 0.289 -2.548", "H 0.148 -0.252 2.408", "H -3.593 -0.879 0.453", "H -0.253 -2.379 0.043", "H 1.419 1.840 1.880", "H 2.441 -0.128 2.242", "H -1.239 0.283 -1.586", "H 0.434 2.915 1.380", "H -1.784 2.991 0.588", "H -0.875 1.806 0.093", "H 0.613 -1.851 -2.253", "H -0.451 -1.063 -3.045", "H -1.269 1.142 -2.905", "H 1.934 -2.629 -0.610"], "the products' complex": ["O 0.616 1.850 -2.943", "Si 0.644 2.336 -1.381", "O 1.834 1.592 -0.552", "O 0.946 3.948 -1.498", "O -0.803 2.132 -0.640", "Al -0.308 -1.260 0.567", "O -1.490 -0.366 -0.492", "O 1.235 -0.398 0.999", "O -0.657 -2.930 1.159", "F -1.130 -0.576 2.054", "F 0.530 -1.948 -0.933", "O -1.020 2.103 2.196", "O 0.881 -0.808 -3.253", "O -0.456 -3.577 3.739", "H 0.705 0.871 -3.095", "H -0.534 -3.324 2.774", "H 0.738 -1.248 -2.372", "H 0.202 -1.180 -3.835", "H 1.176 0.019 1.869", "H -1.127 1.168 -0.577", "H -1.441 -0.644 -1.417", "H -0.907 2.290 1.241", "H -1.076 1.119 2.216", "H 1.601 0.808 0.052", "H 0.968 4.464 -0.679", "H -0.826 -2.822 4.219", "H -0.303 -3.620 0.582"], "saddle 4": ["O 0.653 2.788 -0.597", "Si 0.930 1.177 -0.596", "O 1.365 0.815 -2.120", "O 2.079 0.827 0.523", "O -0.400 0.296 -0.155", "Al -0.822 -0.641 1.590", "O -0.448 3.450 1.763", "O 0.870 -1.280 1.520", "O -1.182 0.981 2.278", "F -2.061 -1.487 0.701", "F -1.193 -1.490 3.126", "O 1.453 -2.848 -0.702", "O 0.479 -1.494 -2.877", "O -1.642 -0.693 -2.041", "H 0.275 3.143 0.253", "H -0.764 2.517 1.978", "H 1.837 -0.010 1.013", "H 0.489 -1.753 -3.809", "H 1.124 -1.775 2.310", "H -0.999 -0.108 -0.976", "H -1.256 3.973 1.650", "H 1.109 -2.386 -1.506", "H 1.220 -2.268 0.060", "H 1.098 -0.096 -2.488", "H -2.111 -1.409 -1.585", "H -0.668 -1.154 -2.520", "H -1.437 0.924 3.209"], "intermediate 3": ["O 1.003 2.942 -0.852", "Si 1.348 1.428 -0.251", "O 1.870 0.524 -1.437", "O 2.341 1.561 1.049", "O -0.089 0.844 0.427", "Al -0.625 -0.063 2.179", "O -2.154 -2.167 -0.551", "O -0.317 -1.635 1.345", "O 0.679 0.923 2.922", "F -2.195 0.636 1.904", "F -1.082 -0.839 3.726", "O 1.533 -2.062 -0.662", "O 0.158 0.250 -3.400", "O -1.849 0.389 -1.507", "H 0.677 3.593 -0.213", "H -1.463 -2.008 0.151", "H 1.847 1.350 1.900", "H 0.217 1.034 -3.965", "H -0.380 -2.382 1.956", "H -0.806 0.705 -0.266", "H -1.758 -2.816 -1.151", "H 1.696 -1.136 -0.985", "H 0.882 -1.940 0.068", "H 0.862 0.383 -2.684", "H -2.036 -0.552 -1.270", "H -1.227 0.339 -2.275", "H 0.868 0.700 3.843"], "saddle 5": ["O -0.115 2.478 -2.062", "Si 0.370 1.267 -1.030", "O 0.242 -0.118 -1.799", "O 1.877 1.655 -0.492", "O -0.543 1.317 0.363", "Al 0.135 0.573 2.729", "O -2.770 -0.311 0.496", "O -0.661 -0.897 2.123", "O 1.699 1.048 2.054", "F -0.947 1.863 3.070", "F 0.582 0.084 4.343", "O -2.102 -1.290 -2.017", "O 2.113 -0.979 -3.452", "O 0.703 -2.111 0.021", "H -0.047 3.383 -1.725", "H -2.095 -0.681 1.118", "H 1.965 1.445 0.483", "H 1.414 -0.637 -2.817", "H -0.789 -1.575 2.802", "H -1.431 0.892 0.314", "H -2.602 -0.758 -0.367", "H -1.195 -0.851 -1.975", "H -1.920 -2.241 -2.020", "H 2.843 -1.261 -2.883", "H 0.237 -1.723 0.798", "H 0.570 -1.425 -0.682", "H 2.467 0.853 2.607"]}, "run_times": ["search by a learned potential (OrbMol-v2) plus a model of solvation (27 atoms): 708 s on 32 vCPUs (AMD EPYC).", "convergence of saddles, with the descents to their ends, by B3LYP-D4 in C-PCM water, in PySCF, 12 runs (27 atoms): 257 to 936 s each on 16 vCPUs (AMD EPYC, Intel Xeon).", "relaxation of the lowest candidates by B3LYP-D4 in C-PCM water, in PySCF, 7 runs (27 atoms): 114 to 693 s each on 16 vCPUs (AMD EPYC, Intel Xeon).", "search by a learned potential (OrbMol-v2) plus a model of solvation, 5 runs (12 to 27 atoms): 138 to 1,766 s each on 16 vCPUs (AMD EPYC, Intel Xeon).", "vibrations by B3LYP-D4 in C-PCM water, in PySCF, 13 runs (27 atoms): 540 to 959 s each on 32 vCPUs (AMD EPYC, Intel Xeon).", "def2-TZVPD single points in PySCF, in four functionals in SMD water, and in ωB97M-V also in C-PCM and a vacuum, 19 runs (27 atoms): 513 to 1,066 s each on 8 vCPUs (AMD EPYC, Intel Xeon).", "relaxation of the lowest candidates by B3LYP-D4 in C-PCM water, in PySCF (15 atoms): 170 s on 8 vCPUs (AMD EPYC).", "vibrations by B3LYP-D4 in C-PCM water, in PySCF (15 atoms): 213 s on 16 vCPUs (AMD EPYC).", "relaxation of the lowest candidates by B3LYP-D4 in C-PCM water, in PySCF, 7 runs (2 to 12 atoms): 12 to 130 s each on 4 vCPUs (AMD EPYC, Intel Xeon).", "vibrations by B3LYP-D4 in C-PCM water, in PySCF, 6 runs (2 to 12 atoms): 7 to 189 s each on 4 vCPUs (AMD EPYC, Intel Xeon).", "def2-TZVPD single points in PySCF, in four functionals in SMD water, and in ωB97M-V also in C-PCM and a vacuum, 6 runs (2 to 15 atoms): 11 to 252 s each on 4 vCPUs (AMD EPYC, Intel Xeon).", "search by a learned potential (OrbMol-v2) plus a model of solvation, 3 runs (2 to 9 atoms): 11 to 208 s each on 4 vCPUs (AMD EPYC, Intel Xeon)."]}